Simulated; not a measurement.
{"formula": "Nb3Fe", "space_group": "Pm-3n", "property": "altermagnetism and spin splitting", "method": {"name": "r²SCAN", "program": "dft", "known_error": "Its classing of a given order agreed with a second analysis for all 137 antiferromagnets in our tests, so it is as sure as the calculated order and structure."}, "notes": ["In the calculated order, spins are opposed in half of the Fe–Fe pairs at 4.42 Å and in all at 5.10 Å. The real crystal's pattern can be another.", "The remaining notes are on the crystal's structure and ground state.", "r²SCAN puts the magnetic metals Cr, Fe and Co too low in energy beside many of their compounds, so one that has been made can seem unstable, most of all where that element is among its competing phases.", "r²SCAN can give a metal moments that are too large, or that the real one lacks, and can choose the wrong order."], "structure": {"cell": {"a": 5.101}, "sites": [["Nb", "6c", 0.25, 0, 0.5], ["Fe", "2a", 0, 0, 0]], "relaxed_in": "r²SCAN", "starting_structure": "a calculated one from the Alexandria database"}, "values": {"is_altermagnet": false, "largest_spin_moment_within_a_sphere_μB": 2.52, "best_other_order_less_best_altermagnet_meV_per_magnetic_atom": -258}, "ground_state": {"method": "r²SCAN", "program": "dft", "energy_above_hull_meV_per_atom": 43, "magnetic_order": "antiferromagnetic"}, "notes_on_the_results": {"notes": ["It isn't an altermagnet, since a translation takes one spin's atoms to the other's, which makes the two spins' bands the same at every k-point. Of the orders that were searched, the best altermagnet lies 258 meV per Fe higher. That compares the best order of each sort on the structure and k-points of the search's rougher runs, and so leaves out what each gains by relaxing."]}}